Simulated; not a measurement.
{"formula": "Sc3Ni2Zn", "space_group": "P4/mmm", "property": "optical response and colour of a metal", "method": {"name": "r²SCAN", "program": "dft", "known_error": "In our tests on 21 metals, its reflectance near 633 nm missed the measured one by 4 percentage points in the median, but by 19 to 28 in copper, TiN and AuAl₂, and in an earlier test by 38 in VN."}, "notes": ["The spectrum is that of independent particles, without local fields or spin–orbit coupling. The free electrons' damping isn't calculated, but taken as 0.1 eV. The transitions between bands are smeared by 0.1 eV, and their lifetimes, which would smooth peaks and dips, are left out.", "A reflectance is a flat surface's at normal incidence, and the colour is that of its mirror reflection in daylight. They and ε are means over polarisations. The film is free-standing and has that mean ε, and the sunlight is AM1.5G. The sphere is far smaller than the wavelength, and a value for a range is a mean over photon energy. The dip is the lowest clear local minimum from 390 to 750 nm, and its place is only rough.", "The lowest plasmon is taken as the first energy at which ε₁ rises through zero with an ε₂ under 2, or under 5 if that zero is sharp. The strongest peak of energy loss can lie far higher. Over 8 eV ε₁ often grazes zero, so the plasmon can be many eV wide, and another zero could have counted. Its energy hasn't been tested against measurement."], "values": {"unscreened_plasma_energy_of_free_electrons_eV": 4.98, "least_unscreened_plasma_energy_over_polarisations_eV": 3.5, "polarisation_of_plasmon_and_onset": "across c", "lowest_plasmon_eV": 13.54, "interband_onset_eV": null, "reflectance_percent": {"450 nm": 37, "550 nm": 34, "633 nm": 37, "650 nm": 39}, "permittivity_at_633_nm": {"ε1": -0.31, "ε2": 6.8}, "dip_in_reflectance": {"wavelength_nm": 580, "reflectance_percent": 33}, "interband_ε2": {"0.5 eV": 61, "0.75 eV": 30, "1 eV": 18, "1.25 eV": 13, "1.5 eV": 9.1, "2 eV": 6.6, "3 eV": 11, "5 eV": 9.6}, "plasmonic_quality_−ε1/ε2_at_633_nm": 0.05, "colour_CIELAB": {"L*": 66, "a*": 2, "b*": -4, "C*": 4}, "sunlight_absorbed_by_an_opaque_piece_percent": 42, "daylight_through_a_10_nm_film_percent": 47, "width_of_hyperbolic_range_eV": 0.0, "absorption_of_a_small_sphere_in_water_um2_per_um3": {"400 to 700 nm": 20, "700 to 1350 nm": 9.5}, "mean_interband_ε2_from_800_to_2500_nm": 23}, "structure": {"cell": {"a": 3.2, "c": 9.682}, "sites": [["Sc", "1a", 0, 0, 0], ["Sc", "2g", 0, 0, 0.3174], ["Ni", "2h", 0.5, 0.5, 0.161], ["Zn", "1d", 0.5, 0.5, 0.5]], "relaxed_in": "r²SCAN", "starting_structure": "a calculated one from the Alexandria database"}, "ground_state": {"method": "r²SCAN", "program": "dft", "energy_above_hull_meV_per_atom": 0, "magnetic_order": "none"}, "notes_on_the_results": {"notes": ["The free electrons' plasma energy is 4.98 eV (5.6 across c and 3.5 along c). The plasmon is given for light polarised across c, where the crystal conducts best. That polarisation's ε₁ first rises through zero at 1.91 eV, but with an ε₂ of 5.9 that is too damped to count as a plasmon. The lowest zero that is sharp, or has little loss, is the plasmon at 13.54 eV.", "Up to 8 eV, the mean ε₂ of the transitions between bands has a local peak of 12 at 3.8 eV. For light polarised across c, the ε₂ of the transitions between bands is already over 1 at 0.3 eV, the lowest energy that is looked at, so no onset is given. A clear window, in which it stays under 1 just above the plasmon, is looked for only where the plasmon lies under 5 eV.", "At 633 nm, by axis, ε is 0.80 + 6.2i across c and −2.5 + 8.1i along c. Depending on the polarisation, it reflects 32% across c and 47% along c, a contrast of 15 points.", "Between 0.5 and 5 eV, a small sphere of it in water absorbs with its most prominent peak at 1.78 eV, where its cross-section for each volume is 29 μm² per μm³ and ε is −2.6 + 5.6i for the polarisation that absorbs most. By 5 eV that cross-section has risen further, to 54. The sphere's plasmon needs ε₁ near −3.5 and a small ε₂.", "From 3.88 eV to 4.28 eV, ε₁ is negative for one polarisation and positive for another, and that is the widest of several such stretches. But to count as hyperbolic it has to be larger in size than ε₂ in both, and no such range is 0.05 eV wide. Within that stretch it comes nearest at 4.07 eV, where ε is 0.64 + 12i across c and −0.60 + 11i along c."]}, "run_times": {"this_property": ["r²SCAN single point with independent-particle optics (6 atoms, 588 k-points, 147-point k-mesh for the optics, 100 bands, k·p interpolation between the k-points): 45 s on 4 vCPUs (AMD EPYC)."]}}